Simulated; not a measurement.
{"formula": "Cu3In2(PO4)4", "space_group": "P2_1/c", "property": "effective masses", "method": {"name": "r²SCAN without spin–orbit coupling or phonons, as the bare bands' conductivity masses, averaged over each edge's carriers at 300 K", "program": "The DFT code and BoltzTraP2 26.3.1", "known_error": "We have no test on magnets or on bands as narrow as its electrons' and holes', whose masses depend strongly on the functional, and whose real carriers often hop as small polarons."}, "notes": ["A carrier's mass is the harmonic mean over directions.", "The distance to the next band is the least at one k-point, among the states within 0.1 eV of the edge.", "Spin–orbit coupling on its heavy atoms can change the masses markedly.", "The moments are held in their order, which a real crystal may have lost at 300 K. Another order, even of nearly the same energy, can halve or double a heavy mass.", "Values are capped at 50 mₑ. A heavier mass is only rough, and the interpolation's noise can make it far too light.", "Coordinates of k are in the reciprocal axes of the conventional cell.", "The remaining notes are on the crystal's structure and ground state.", "r²SCAN can choose the wrong magnetic order, or give one to a crystal that really has none."], "caution": "Some of these results are doubtful; see the notes after them.", "structure": {"cell": {"a": 8.94, "b": 8.829, "c": 7.882, "beta": 107.78}, "sites": [["Cu", "2a", 0, 0, 0], ["Cu", "4e", 0.4053, 0.1277, 0.388], ["In", "4e", 0.2444, 0.5005, 0.2464], ["P", "4e", 0.0866, 0.1883, 0.356], ["P", "4e", 0.4011, 0.6623, 0.6589], ["O", "4e", 0.061, 0.6396, 0.1035], ["O", "4e", 0.0872, 0.1354, 0.8428], ["O", "4e", 0.1109, 0.1262, 0.1867], ["O", "4e", 0.2375, 0.1335, 0.5071], ["O", "4e", 0.268, 0.6105, 0.5003], ["O", "4e", 0.4045, 0.6622, 0.19], ["O", "4e", 0.4053, 0.5843, 0.833], ["O", "4e", 0.4366, 0.1474, 0.8805]], "relaxed_in": "r²SCAN", "starting_structure": "a measured one from the Crystallography Open Database"}, "values": {"electron_mass_mₑ": 14, "electron_masses_by_direction_mₑ": {"along a": 5.2, "along b": 41, "normal to the ab plane": "over 50"}, "electron_density_of_states_mass_mₑ": 10, "effective_density_of_conduction_states_at_300_K_per_cm3": 8.2e+20, "conduction_bottom_at": "zone-boundary point k = (0, 0.5, 0.5)", "distance_to_the_next_conduction_band_of_its_spin_eV": 0.02, "hole_mass_mₑ": 5.7, "hole_masses_by_direction_mₑ": {"at 11° from [101]": 3.3, "along b": 6.2, "at 3° from [10−1]": 16}, "hole_density_of_states_mass_mₑ": 5.5, "effective_density_of_valence_states_at_300_K_per_cm3": 3.2e+20, "valence_top_at": "Γ", "distance_to_the_next_valence_band_of_its_spin_eV": 0.01}, "ground_state": {"method": "r²SCAN", "program": "dft", "energy_above_hull_meV_per_atom": 2, "magnetic_order": "antiferromagnetic"}, "notes_on_the_results": {"notes": ["Electrons, whose edge lies at the zone-boundary point k = (0, 0.5, 0.5): 5.20 mₑ along a, 40.9 along b and 410 normal to the ab plane, with a harmonic mean of 13.7. Their density-of-states mass, with all bands and valleys, is 10.2 mₑ. At the edge's own wavevector, the next band of its spin lies 0.07 eV higher. Among the states within 0.1 eV of the edge, that vertical distance falls to about 0.02 eV.", "The gap of these bands, 1.28 eV, is well under HSE06's, 3.74, but HSE06 can overstate the gaps of such compounds, so either may be the nearer.", "The remaining notes are on the crystal's structure and ground state.", "Without a U, the gap in r²SCAN of a compound with moments on an open d shell can be several times too narrow."]}, "run_times": {"this_property": ["r²SCAN single point with band energies, 8 runs (50 atoms, 72 k-points, spin-polarised): from 99 s (bands at 46 k-points) to 3.4 min (bands at 153 k-points) on 16 vCPUs (AMD EPYC), summing to 22 min.", "BoltzTraP2, band interpolation and Boltzmann transport (50 atoms, 14 bands, 407 irreducible k-points): 7 s on 4 vCPUs (AMD EPYC).", "Together these used 5.8 vCPU-hours."]}}